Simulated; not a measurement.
{"formula": "La4Ni2Pd", "space_group": "Cc", "property": "orbital make-up of the electronic states", "method": {"name": "r²SCAN, with Löwdin's projections of the states", "program": "our DFT code", "known_error": "In our tests on 61 crystals, our DFT code and VASP agreed within 0.05 eV on a centre and 1 point on a share nine times in ten, but another choice of orbitals often changes a share by 10 to 60% of itself, and typically moves a centre by 0.1 eV, or by 0.3 for an early metal's d and 0.7 for a metal's p."}, "notes": ["Our DFT code projects the states on free atoms' orbitals, made orthogonal by Löwdin's method, and our own script averages over energy, so counts and shares are approximate.", "A shell's centre is the mean energy of the middle 80% of its filled states, over all its element's atoms, and its marks are the means around their 10% and 90% points. Its count includes its share of the bonds, so a formally empty shell has one too.", "Energies are from the Fermi level, and states are counted down to −12 eV, or −17 for La 5d. A shell may have gaps between its marks, so its centre is a mean and needn't be a level. Weight in a distant band can pull a mark far out, and the centre too.", "Densities of states are of both spins, and are converged to about 5%, except beside narrow peaks and in dips. Those at the Fermi level are averaged over about 0.1 eV, so beside a steep edge they take in its tail.", "The rest of the states lies in shells that aren't named, such as most elements' outer s, or in no orbital, as between the atoms. Most metals' empty p shells aren't projected on, so their neighbours' counts and shares take in part of that weight.", "The d shell of La is wide enough to take in part of the neighbours' states, so its weight in the filled states and at the Fermi level can be too high.", "The f shell of La is empty in the free atom, so its count is mixed in from other states, and its weight in the filled states and at the Fermi level depends much on the projection."], "structure": {"cell": {"a": 8.667, "b": 14.329, "c": 7.212, "beta": 126.78}, "sites": [["La", "4a", 0, 0.0253, 0], ["La", "4a", 0.0231, 0.4662, 0.8333], ["La", "4a", 0.086, 0.2698, 0.1881], ["La", "4a", 0.2359, 0.1893, 0.8078], ["Ni", "4a", 0.272, 0.0878, 0.4544], ["Ni", "4a", 0.359, 0.3466, 0.1264], ["Pd", "4a", 0.2711, 0.3705, 0.6772]], "relaxed_in": "r²SCAN", "starting_structure": "a calculated one from the Alexandria database"}, "values": {"filled_shells": {"La 5d": {"electrons_per_atom": 2.3, "centre_eV": -1.8, "lower_mark_eV": -3.5, "upper_mark_eV": -0.3}, "La 4f": {"electrons_per_atom": 0.2, "centre_eV": -1.63, "lower_mark_eV": -3.2, "upper_mark_eV": -0.2}, "Ni 3d": {"electrons_per_atom": 8.8, "centre_eV": -2.01, "lower_mark_eV": -2.5, "upper_mark_eV": -1.6}, "Pd 4d": {"electrons_per_atom": 9.2, "centre_eV": -3.39, "lower_mark_eV": -3.8, "upper_mark_eV": -2.4}}, "states_at_the_fermi_level_per_eV_per_atom": 0.78, "mean_states_per_eV_per_atom_in_ranges_from_the_fermi_level": {"−1.5 to 0 eV": 0.64, "−0.3 to 0 eV": 0.8, "0 to 0.3 eV": 0.91, "0 to 1.5 eV": 1.17}, "shares_at_the_fermi_level_percent": {"La 5d": 66, "Ni 3d": 9, "La 4f": 7, "Pd 4d": 2, "the rest": 16}, "states_at_the_fermi_level_per_eV_per_atom_of_its_element": {"La 5d": 0.89, "La 4f": 0.091, "Ni 3d": 0.25, "Pd 4d": 0.13}}, "ground_state": {"method": "r²SCAN", "program": "our DFT code", "energy_above_hull_meV_per_atom": 37, "magnetic_order": "none"}, "notes_on_the_results": {"notes": ["Within 1.5 eV of the Fermi level the density of states, per eV and atom and averaged over about 0.1 eV, is highest (1.64) at +1.45 eV. Within 1.5 eV of the Fermi level it is lowest (0.20) at −1.25 eV."]}, "run_times": {"this_property": ["Our DFT code, r²SCAN single point with density of states (14 atoms, 6×6×6 k-mesh, 11×11×11 k-mesh for the density of states): 5.9 min on 16 vCPUs (Intel Xeon)."]}}